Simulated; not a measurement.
{"formula": "C13H14Cl2N4OZn", "space_group": "P2/c", "property": "electric field gradients and quadrupole couplings", "method": {"name": "r²SCAN+rVV10", "program": "dft", "known_error": "In our tests on 74 crystals, 83 quadrupole couplings of various elements lay typically 10% from the measured ones, and within 25% four times in five, though small ones can be far off."}, "notes": ["The gradients are for atoms at rest. Vzz is the tensor's principal value of largest size. A coupling is the size of eQVzz/h, for the isotope's tabulated quadrupole moment Q (Stone, IAEA, INDC(NDS)-0833, 2021). A site's number counts its element's sites in the structure's order.", "Our tests had no ²H, and no ¹⁴N in a molecule. Where water or a CH₃, NH₃ or NH₄ group turns, a measured coupling is an average, and can be far smaller.", "The remaining notes are on the crystal's structure and ground state.", "The gap in r²SCAN+rVV10 is typically 20 to 30% too narrow, by our tests."], "caution": "Some of these results are doubtful; see the notes after them.", "values": {"sites": {"Zn": {"Vzz_1e21_V_per_m2": 4.61, "asymmetry": 0.14, "isotope": "67Zn", "quadrupole_coupling_size_MHz": 13.6, "highest_NQR_line_MHz": 4.06}, "C1": {"Vzz_1e21_V_per_m2": 2.57, "asymmetry": 0.15}, "C2": {"Vzz_1e21_V_per_m2": 3.05, "asymmetry": 0.86}, "C3": {"Vzz_1e21_V_per_m2": 3.08, "asymmetry": 0.9}, "C4": {"Vzz_1e21_V_per_m2": 2.87, "asymmetry": 0.23}, "C5": {"Vzz_1e21_V_per_m2": 2.89, "asymmetry": 0.51}, "C6": {"Vzz_1e21_V_per_m2": 2.88, "asymmetry": 0.04}, "C7": {"Vzz_1e21_V_per_m2": 3.55, "asymmetry": 0.1}, "O": {"Vzz_1e21_V_per_m2": -12.2, "asymmetry": 0.89, "isotope": "17O", "quadrupole_coupling_size_MHz": 7.58, "highest_NQR_line_MHz": 2.04}, "N1": {"Vzz_1e21_V_per_m2": -6.02, "asymmetry": 0.11, "isotope": "14N", "quadrupole_coupling_size_MHz": 2.97, "highest_NQR_line_MHz": 2.32}, "N2": {"Vzz_1e21_V_per_m2": -9.42, "asymmetry": 0.28, "isotope": "14N", "quadrupole_coupling_size_MHz": 4.66, "highest_NQR_line_MHz": 3.82}, "H1": {"Vzz_1e21_V_per_m2": 2.7, "asymmetry": 0.08, "isotope": "2H", "quadrupole_coupling_size_MHz": 0.187, "highest_NQR_line_MHz": 0.144}, "H2": {"Vzz_1e21_V_per_m2": 2.59, "asymmetry": 0.07, "isotope": "2H", "quadrupole_coupling_size_MHz": 0.179, "highest_NQR_line_MHz": 0.137}, "H3": {"Vzz_1e21_V_per_m2": 2.82, "asymmetry": 0.08, "isotope": "2H", "quadrupole_coupling_size_MHz": 0.195, "highest_NQR_line_MHz": 0.15}, "H4": {"Vzz_1e21_V_per_m2": 2.62, "asymmetry": 0.09, "isotope": "2H", "quadrupole_coupling_size_MHz": 0.181, "highest_NQR_line_MHz": 0.14}, "H5": {"Vzz_1e21_V_per_m2": 2.81, "asymmetry": 0.06, "isotope": "2H", "quadrupole_coupling_size_MHz": 0.194, "highest_NQR_line_MHz": 0.149}, "H6": {"Vzz_1e21_V_per_m2": 3.24, "asymmetry": 0.22, "isotope": "2H", "quadrupole_coupling_size_MHz": 0.224, "highest_NQR_line_MHz": 0.181}, "H7": {"Vzz_1e21_V_per_m2": 2.84, "asymmetry": 0.04, "isotope": "2H", "quadrupole_coupling_size_MHz": 0.197, "highest_NQR_line_MHz": 0.149}, "Cl": {"Vzz_1e21_V_per_m2": 11.5, "asymmetry": 0.1, "Vzz_axis": "towards a neighbouring Zn", "isotope": "35Cl", "quadrupole_coupling_size_MHz": 22.6, "highest_NQR_line_MHz": 11.3}}}, "structure": {"cell": {"a": 12.149, "b": 4.562, "c": 15.003, "beta": 122.18}, "sites": [["Zn", "2e", 0, 0.0278, 0.25], ["C", "2f", 0.5, 0.3362, 0.25], ["C", "4g", 0.1724, 0.367, 0.4446], ["C", "4g", 0.242, 0.3596, 0.3283], ["C", "4g", 0.2688, 0.4346, 0.0104], ["C", "4g", 0.2724, 0.3248, 0.1067], ["C", "4g", 0.3402, 0.4423, 0.8889], ["C", "4g", 0.3528, 0.3362, 0.9807], ["O", "2f", 0.5, 0.6099, 0.25], ["N", "4g", 0.1585, 0.2689, 0.3551], ["N", "4g", 0.3916, 0.18, 0.1835], ["H", "4g", 0.1027, 0.2855, 0.4629], ["H", "4g", 0.1923, 0.1703, 0.0823], ["H", "4g", 0.2268, 0.2686, 0.2561], ["H", "4g", 0.2532, 0.4913, 0.6433], ["H", "4g", 0.4039, 0.3702, 0.8631], ["H", "4g", 0.3978, -0.0423, 0.1868], ["H", "4g", 0.4279, 0.1778, 0.0295], ["Cl", "4g", 0.0599, 0.1756, 0.6463]], "relaxed_in": "r²SCAN+rVV10", "starting_structure": "a measured one from the Crystallography Open Database"}, "ground_state": {"method": "r²SCAN+rVV10", "program": "dft", "energy_above_hull_meV_per_atom": 174, "magnetic_order": "none"}, "notes_on_the_results": {"notes": ["Among the atoms of Cl, Vzz lies along 2 different directions.", "By Löwdin's projections, Cl's p orbital along the axis of Vzz holds 1.81 electrons, and the two across it 1.95 each on average. These counts move charge from anions to cations, so they compare only between sites with like neighbours, and to about 0.03 electron. In our tests an imbalance of under 0.2 electron followed the gradient poorly.", "Where the asymmetry is near 1, Vzz's sign and axis say little.", "The remaining notes are on the crystal's structure and ground state.", "Its volume ends 5% smaller than in the measured structure from which it began. The calculation leaves out thermal and zero-point expansion."]}, "run_times": {"this_property": ["r²SCAN+rVV10 single point with electric field gradients (70 atoms, 60 k-points): 26 s on 16 vCPUs (AMD EPYC).", "r²SCAN+rVV10 single point (70 atoms, 60 k-points): 40 s on 16 vCPUs (AMD EPYC).", "Together these used 18 vCPU-minutes."]}}